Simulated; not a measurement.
{"formula": "GeSe2", "space_group": "Ibam", "property": "surface energy and band edges", "of": {"face": "(1 1 0)", "termination": "Se, with Se at 1.36 Å and 2 Ge at 1.80 Å beneath it as cut"}, "method": {"name": "r²SCAN+rVV10 on a slab, with HSE06 for the band edges that are marked so", "program": "dft", "known_error": "In our tests on ten faces, ionisation energies were on average 0.4 eV off in HSE06 and 0.8 in r²SCAN, and up to 1.1 and 1.7 too low (MgO), and seven faces' affinities 0.3 and 0.4 eV off on average, and up to 0.9 and 1.2; the surface energy is untested."}, "notes": ["Layers, chains or molecules can stay where the learned potential left them, with forces under the limit, so the outer atoms' moves are unsure.", "The cut breaks no bond between nearest neighbours.", "The slab is bare and stoichiometric. A learned potential (PET-OMat) chose its cut and starting positions, from which r²SCAN+rVV10 relaxed it, with its middle held. A reconstruction may have been missed.", "The remaining notes are on the crystal's structure and ground state.", "The gap in r²SCAN+rVV10 is typically 20 to 30% too narrow, by our tests."], "caution": "The crystal's structure or ground state is in some doubt; see the notes after the results.", "structure": {"cell": {"a": 6.254, "b": 9.082, "c": 6.135}, "sites": [["Ge", "4a", 0, 0, 0.25], ["Se", "8j", 0.2165, 0.1319, 0]], "relaxed_in": "r²SCAN+rVV10", "starting_structure": "a calculated one from the Alexandria database", "slab": {"atoms": 24, "thickness_A": 20.6, "surface_cell": {"a": 6.13, "b": 6.31, "gamma": 60.9}}}, "values": {"surface_energy_J_per_m2": 0.13, "ionisation_energy_eV": 5.99, "electron_affinity_eV": 4.83, "ionisation_energy_hse06_eV": 6.31, "electron_affinity_hse06_eV": 4.52, "gap_at_face_eV": 1.15, "tensile_surface_stress_averaged_over_directions_N_per_m": -0.1, "outer_atoms_move_out_from_slab_middle_A": {"Se": 0.01}}, "ground_state": {"method": "r²SCAN+rVV10", "program": "dft", "energy_above_hull_meV_per_atom": 40, "magnetic_order": "none"}, "notes_on_the_results": {"notes": ["The remaining notes are on the crystal's structure and ground state.", "The crystal lies 40 meV per atom above another structure of this formula, one from the Materials Project in space group I-42d, whose strongest bonds, judged by their lengths, form a three-dimensional network."]}, "run_times": {"this_property": ["The learned potential PET-OMat, first guess at the structure, which DFT may not use (6 atoms): 12 s on 4 vCPUs (AMD EPYC).", "The learned potential PET-OMat, screening and relaxations of candidate slabs, 3 runs (at most 128 atoms): from 31 s (1 face) to 3.0 min (13 faces) on 16 vCPUs, summing to 4.3 min.", "r²SCAN+rVV10 relaxation in a fixed cell, 6 runs (cell with vacuum): from 14 s (18 atoms, 9 k-points, 4 steps) to 27 s (42 atoms, 6 k-points, 2 steps) on 16 vCPUs (Intel Xeon), summing to 1.8 min.", "r²SCAN+rVV10 single point, 8 runs: from 10 s (6 atoms, 96 k-points) to 49 s (24 atoms, 16 k-points, cell with vacuum) on 4 vCPUs (Intel Xeon), summing to 3.5 min.", "r²SCAN+rVV10 single point, 4 runs (cell with vacuum): from 17 s (30 atoms, 12 k-points) to 32 s (42 atoms, 12 k-points) on 16 vCPUs (Intel Xeon), summing to 95 s.", "r²SCAN+rVV10 single point with band energies, 3 runs (cell with vacuum): from 24 s (24 atoms, 16 k-points, bands at 13 k-points) to 53 s (36 atoms, 16 k-points, bands at 16 k-points) on 16 vCPUs (Intel Xeon), summing to 2.1 min.", "r²SCAN+rVV10 single point with band energies, 2 runs (6 atoms, bands at 1 k-point): 6 s (48 k-points) and 7 s (108 k-points) on 4 vCPUs (Intel Xeon).", "HSE06 single point with band energies (6 atoms, 108 k-points, bands at 1 k-point): 27 s on 16 vCPUs (Intel Xeon).", "HSE06 single point, 3 runs (4 k-points, cell with vacuum): from 34 s (18 atoms) to 84 s (30 atoms) on 16 vCPUs (Intel Xeon), summing to 2.8 min.", "Together these used 3.7 vCPU-hours.", "These runs were for 3 cuts of its faces together."]}}